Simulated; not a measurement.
{"formula": "Ba2ZrO4", "space_group": "Pbam", "property": "dielectric response", "method": {"name": "r²SCAN perturbation theory, at 0 K", "program": "dft", "known_error": "In our tests against measurements, in r²SCAN, electronic permittivities under 5, in transition metals' compounds, were typically 10% off (4 crystals)."}, "notes": ["The indices and the reflectance, at normal incidence, hold well below the gap and above the vibrations, and the polarisability is by Clausius and Mossotti's relation. A single permittivity is a mean over directions, and the single index and the reflectance follow from the mean electronic permittivity. The principal indices are listed lowest first, and the birefringence is their spread.", "Tensors have x along a and y in the plane of a and b, and a Born tensor is that of the atom at its site's listed position, with a row for each direction of the field. An element's sites are numbered in the structure's order.", "The listed frequencies are harmonic, at Γ and transverse, with each degenerate set given once, and a negative one is imaginary. Stability away from Γ wasn't calculated.", "The remaining notes are on the crystal's structure and ground state.", "The gap in r²SCAN is typically 20 to 30% too narrow, by our tests."], "structure": {"cell": {"a": 6.436, "b": 10.703, "c": 3.453}, "sites": [["Ba", "4g", 0.0628, 0.3228, 0], ["Zr", "2b", 0, 0, 0.5], ["O", "4g", 0.1985, 0.0474, 0], ["O", "4h", 0.1279, 0.8227, 0.5]], "relaxed_in": "r²SCAN", "starting_structure": "a guess, made by putting other elements into a known structure and scaling its cell"}, "values": {"static_permittivity": null, "electronic_permittivity": 4.12, "ionic_permittivity": null, "refractive_index": 2.03, "principal_refractive_indices": [2.006, 2.008, 2.076], "birefringence": 0.069, "reflectance_below_the_gap": 0.116, "electronic_polarisability_Å3_per_formula_unit": 14.5, "static_permittivity_tensor": null, "electronic_permittivity_tensor": [[4.03, 0, 0], [0, 4.03, 0], [0, 0, 4.31]], "born_charges_e": [{"site": "Ba", "mean": 2.74, "tensor": [[3.2, 0.35, 0], [0.53, 2.59, 0], [0, 0, 2.44]]}, {"site": "Zr", "mean": 5.03, "tensor": [[3.69, -0.53, 0], [-0.74, 5.18, 0], [0, 0, 6.22]]}, {"site": "O1", "mean": -2.6, "tensor": [[-2.57, -0.4, 0], [-0.32, -2.03, 0], [0, 0, -3.19]]}, {"site": "O2", "mean": -2.66, "tensor": [[-2.47, 0.26, 0], [0.49, -3.16, 0], [0, 0, -2.36]]}], "infrared_active_frequencies_cm-1": [-59, 87, 93, 144, 154, 160, 164, 178, 281, 322, 337, 341, 353, 374, 404, 425, 561], "permittivity_that_each_adds": null, "other_optical_frequencies_cm-1": [-54, 72, 74, 83, 85, 116, 119, 147, 164, 211, 237, 307, 310, 321, 332, 335, 337, 420, 445, 491, 599, 612], "highest_polar_longitudinal_frequency_cm-1": 597}, "ground_state": {"method": "r²SCAN", "program": "dft", "energy_above_hull_meV_per_atom": 120, "magnetic_order": "none"}, "notes_on_the_results": {"notes": ["The static permittivity is too unsure to count as a result. A vibration at Γ is imaginary, at 59i cm⁻¹, so in r²SCAN the crystal would distort, unless zero-point motion or heat holds it. The ions' response holds only at a minimum. Moving the atoms along the vibration at 59i cm⁻¹ would lower the space group to Pba2. From the electrons and the real vibrations alone, the static permittivity would be 16.4 along a, 17.2 along b and 23.0 along c, with a mean of 18.9. That leaves out a polar vibration that came out imaginary or at zero, so a real crystal's value may be far higher for a field along that vibration's dipole.", "The lowest optical vibration's kinetic energy is 71% Zr and 21% O, and the highest one's 99% O.", "By site, the lowest vibration's kinetic energy is 71% Zr and 19% O1.", "The structure's symmetry forbids piezoelectricity.", "The remaining notes are on the crystal's structure and ground state.", "The crystal lies 120 meV per atom above another structure of this formula, a measured one (COD 1534861) in space group I4/mmm."]}, "run_times": {"this_property": ["r²SCAN DFPT Γ-point phonons, permittivity and Born charges with their ground state (14 atoms, 48 k-points, further k-points of its own for the field's response): 29 s on 16 vCPUs (AMD EPYC)."]}}